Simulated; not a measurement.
{"material": "amorphous B₀.₆Al₀.₄O₁.₅ on monolayer WSe₂", "family": "amorphous insulators on monolayer channels", "design": {"channel": "WSe2", "host": "B", "guest": "Al", "share": 0.4, "nitrogen": 0}, "what": "one periodic stack of amorphous B₀.₆Al₀.₄O₁.₅ and monolayer WSe₂, with two interfaces", "formula": "Al24W12B36H8O94Se24", "method": "A stack is periodic, with one perfect trigonal prismatic sheet of 12 formula units between the two faces of a film of the insulator. The film was melted and quenched alone by the learned potential PET-MAD, with every mass set to 25 u, and four hydrogens on each face, which extra anions balance (two H₂O in an oxide). Restraints kept it within 21 Å, the anions apart, and each hydrogen on an anion near its face. That potential, with D3's dispersion, laid the sheet on the film and set the stack's height. Then r²SCAN+rVV10 relaxed its atoms for up to about eight steps at Γ, and r²SCAN at one other k-point lined up the sheet and the film's middle by the potentials at their atoms. The insulator's edges are medians over 6 cells of the glass alone, which PET-MAD quenched and r²SCAN relaxed. They are from PBE0 with 1/ε∞ of exact exchange, in one snapshot of PET-MAD's zero-point and 300 K vibrations. The sheet is cut from the 2H crystal, as r²SCAN+rVV10 relaxes that. Its edges are the free sheet's in HSE06, each moved as spin–orbit coupling moves r²SCAN's. The code is our DFT code, but for the crystal, the spin–orbit shifts and the glass's ε∞, which are VASP's.", "check_against_measurements": {"summary": "This method failed its check, against 20 barriers for holes by photoemission on MoS₂ and WS₂ of one or more layers. A change of insulator was 1.31 eV off (root mean square), where 0.5 was allowed and predicting no change gives 1.28. The values were 1.0 eV off, and the worst, one each of TiO₂ and ZnO, 2.5 eV. Three changes of channel on silica were 0.95 eV off, against 0.57. Six conduction edges by internal photoemission were from 0.4 eV too low to 1.4 eV too high. These figures are from before hydrogen was tethered to the anions in the melt. The channel's gap, which the barrier for electrons subtracts, is unchecked, as are the density, the permittivity and the bonds.", "properties": {}}, "caveats": ["The barriers rest on the dipoles of the film's faces, which the potential and the assumed amount of hydrogen set, and the standard errors leave that out. The potential feels no long-range field, and nothing keeps a film unpolarised. So a stack's barriers are for the film's middle, between faces whose own can differ by 2 eV. An insulator that is grown on a sheet may meet it quite differently, and its screening of the sheet's gap isn't included.", "A stack has a gap if r²SCAN gives it over 0.3 eV at its one k-point. The others are averaged in, and the mean is unsound if they are the majority.", "By our own rule, a cell is partly crystallised if its cations' strongest Bragg peak is over half a perfect crystal's. Glassy ones have 0.15 to 0.4 of it, and some lie between.", "The hybrid's gaps of these glasses can miss those of real films by about 2 eV either way. Silica's is 9.9 eV against a measured 8.9 (Afanas'ev and Stesmans, 2000).", "The quick quench leaves defects in some films, such as molecules of water, or silicon with under four anions."], "this_stack": {"electron_barrier_ev": 2.276, "hole_barrier_ev": 4.781, "r2scan_gap_at_one_k_point_ev": 2.269}, "mean_of_all_stacks": {"electron_barrier_ev": 2.21, "hole_barrier_ev": 4.847, "percent_with_a_gap": 100.0}, "partly_crystallised": false, "strongest_bragg_peak_of_the_cations": 0.149, "closest_pair_across_without_hydrogen": {"atoms": "Se–O", "angstrom": 3.04}, "hydrogens_on_no_anion": 0, "oxygens_with_two_or_more_hydrogens": 0, "quench_ps": 15.0, "structure_from_learned_potential": {"lattice_angstrom": [[11.424, 0.0, 0.0], [-5.712, 9.894, 0.0], [0.0, 0.0, 27.394]], "sites_fractional": [["W", 0.161, 0.6674, 0.0576], ["Se", 0.8277, 0.3339, 0.9972], ["Se", 0.8285, 0.3356, 0.1186], ["W", 0.3283, 0.0017, 0.0582], ["Se", 0.995, 0.6683, 0.9968], ["Se", 0.9943, 0.6679, 0.1181], ["W", 0.1613, 0.1671, 0.0579], ["Se", 0.8282, 0.8351, 0.9971], ["Se", 0.8273, 0.8331, 0.119], ["W", 0.327, 0.5002, 0.0568], ["Se", 0.9934, 0.1661, 0.9986], ["Se", 0.995, 0.1684, 0.1187], ["W", 0.4945, 0.8343, 0.0579], ["Se", 0.1604, 0.5007, 0.9964], ["Se", 0.1619, 0.5009, 0.1179], ["W", 0.4943, 0.3344, 0.0577], ["Se", 0.1619, 0.001, 0.9971], ["Se", 0.1611, 0.001, 0.1188], ["W", 0.6614, 0.6679, 0.0575], ["Se", 0.3275, 0.3332, 0.9966], ["Se", 0.3272, 0.3345, 0.1178], ["W", 0.8269, 0.9997, 0.0587], ["Se", 0.4945, 0.6683, 0.9965], ["Se", 0.4929, 0.6654, 0.1177], ["W", 0.6613, 0.1677, 0.0583], ["Se", 0.3283, 0.8354, 0.9976], ["Se", 0.3273, 0.8343, 0.1183], ["W", 0.828, 0.5014, 0.0576], ["Se", 0.495, 0.1675, 0.9973], ["Se", 0.4946, 0.1689, 0.1189], ["W", 0.9942, 0.8346, 0.0578], ["Se", 0.6612, 0.5009, 0.9969], ["Se", 0.661, 0.5012, 0.1183], ["W", 0.9946, 0.3349, 0.0579], ["Se", 0.6615, 0.0011, 0.9975], ["Se", 0.6603, 0.0004, 0.1193], ["Al", 0.7722, 0.2697, 0.2922], ["O", 0.0135, 0.2304, 0.8907], ["Al", 0.6013, 0.5495, 0.4992], ["Al", 0.3936, 0.9553, 0.6124], ["Al", 0.1059, 0.5161, 0.4865], ["O", 0.785, 0.1304, 0.3968], ["O", 0.3363, 0.2127, 0.2451], ["O", 0.2379, 0.3482, 0.2504], ["B", 0.5724, 0.6667, 0.4064], ["B", 0.957, 0.9036, 0.354], ["O", 0.6445, 0.145, 0.2534], ["B", 0.4322, 0.754, 0.2383], ["Al", 0.8703, 0.796, 0.6684], ["O", 0.3562, 0.0147, 0.2578], ["O", 0.6493, 0.6851, 0.5431], ["B", 0.3646, 0.7395, 0.7665], ["O", 0.4738, 0.401, 0.5214], ["O", 0.3853, 0.8977, 0.6732], ["B", 0.8316, 0.7915, 0.769], ["Al", 0.1725, 0.6251, 0.8351], ["O", 0.0059, 0.1882, 0.6811], ["O", 0.0082, 0.7764, 0.658], ["O", 0.5945, 0.8157, 0.8556], ["O", 0.1345, 0.6777, 0.6868], ["O", 0.1431, 0.4101, 0.453], ["O", 0.2582, 0.4951, 0.3153], ["O", 0.2486, 0.335, 0.3945], ["O", 0.6841, 0.4882, 0.7683], ["B", 0.9651, 0.8829, 0.4879], ["O", 0.7242, 0.3565, 0.3355], ["B", 0.782, 0.5683, 0.7383], ["O", 0.9271, 0.4269, 0.4982], ["O", 0.872, 0.7751, 0.33], ["O", 0.8109, 0.9996, 0.8438], ["O", 0.3028, 0.7685, 0.5988], ["O", 0.1412, 0.1108, 0.721], ["O", 0.9567, 0.8486, 0.785], ["O", 0.8716, 0.1961, 0.3161], ["O", 0.3383, 0.9652, 0.8818], ["B", 0.6486, 0.6982, 0.5945], ["B", 0.5751, 0.9639, 0.4619], ["B", 0.616, 0.8607, 0.2574], ["Al", 0.1144, 0.9813, 0.7673], ["B", 0.1314, 0.3384, 0.4134], ["O", 0.3084, 0.5633, 0.6453], ["O", 0.7421, 0.9395, 0.2667], ["O", 0.9575, 0.7574, 0.4705], ["Al", 0.3557, 0.9568, 0.7298], ["O", 0.0213, 0.2784, 0.3837], ["O", 0.0868, 0.9818, 0.5018], ["O", 0.7282, 0.8038, 0.79], ["O", 0.5449, 0.0619, 0.4701], ["Al", 0.5205, 0.4587, 0.7688], ["O", 0.6016, 0.0561, 0.3403], ["O", 0.5822, 0.931, 0.4131], ["B", 0.2585, 0.7142, 0.5528], ["B", 0.3805, 0.3529, 0.253], ["O", 0.2914, 0.1754, 0.4369], ["O", 0.4976, 0.8768, 0.266], ["B", 0.3994, 0.564, 0.6106], ["O", 0.6854, 0.2904, 0.5253], ["Al", 0.076, 0.784, 0.4111], ["O", 0.0851, 0.1108, 0.8042], ["O", 0.2959, 0.0334, 0.6064], ["B", 0.7481, 0.6904, 0.3488], ["O", 0.3861, 0.2812, 0.7678], ["Al", 0.981, 0.1565, 0.8326], ["O", 0.8734, 0.5441, 0.718], ["B", 0.0145, 0.4032, 0.8099], ["B", 0.101, 0.784, 0.6883], ["O", 0.0217, 0.3995, 0.6887], ["O", 0.4382, 0.4055, 0.3017], ["O", 0.2075, 0.7226, 0.2845], ["O", 0.3574, 0.4599, 0.5799], ["Al", 0.6825, 0.8116, 0.496], ["O", 0.0184, 0.126, 0.2407], ["O", 0.9241, 0.9575, 0.6879], ["B", 0.3856, 0.3668, 0.559], ["O", 0.4565, 0.6051, 0.3832], ["O", 0.2298, 0.8968, 0.4493], ["B", 0.6511, 0.0378, 0.3822], ["Al", 0.2467, 0.0465, 0.4771], ["Al", 0.3681, 0.4613, 0.3492], ["O", 0.0595, 0.4549, 0.8581], ["O", 0.3302, 0.6542, 0.8068], ["B", 0.8055, 0.3589, 0.5112], ["Al", 0.8415, 0.5302, 0.3488], ["Al", 0.4268, 0.6934, 0.8646], ["O", 0.1574, 0.7682, 0.8412], ["O", 0.5387, 0.0481, 0.5808], ["O", 0.2425, 0.3652, 0.8211], ["O", 0.4835, 0.5095, 0.8236], ["O", 0.739, 0.5479, 0.4736], ["B", 0.0257, 0.0839, 0.695], ["B", 0.0698, 0.3169, 0.6971], ["O", 0.5272, 0.6712, 0.6149], ["O", 0.3485, 0.6756, 0.7223], ["O", 0.0696, 0.4008, 0.2609], ["Al", 0.5386, 0.121, 0.5271], ["B", 0.8935, 0.1998, 0.3679], ["O", 0.4665, 0.4357, 0.2153], ["O", 0.8606, 0.384, 0.2455], ["O", 0.4602, 0.3585, 0.3881], ["B", 0.9952, 0.4569, 0.2436], ["O", 0.034, 0.9055, 0.3908], ["O", 0.852, 0.8897, 0.488], ["O", 0.543, 0.7352, 0.2333], ["O", 0.1699, 0.8822, 0.7233], ["Al", 0.4968, 0.0326, 0.2904], ["B", 0.7061, 0.8632, 0.8287], ["O", 0.3955, 0.8666, 0.7718], ["O", 0.3098, 0.7411, 0.8877], ["B", 0.3252, 0.1266, 0.5722], ["Al", 0.0115, 0.5254, 0.7178], ["Al", 0.2145, 0.2566, 0.7705], ["B", 0.1911, 0.6642, 0.2411], ["O", 0.6958, 0.5529, 0.3391], ["O", 0.1892, 0.5825, 0.542], ["Al", 0.5553, 0.3616, 0.3346], ["O", 0.4747, 0.1941, 0.3083], ["O", 0.3521, 0.5279, 0.8848], ["Al", 0.3407, 0.5202, 0.7059], ["O", 0.2836, 0.0502, 0.7898], ["O", 0.5992, 0.8986, 0.4984], ["B", 0.3825, 0.1585, 0.7633], ["O", 0.3174, 0.241, 0.5795], ["B", 0.1143, 0.6877, 0.3225], ["O", 0.5823, 0.6625, 0.4574], ["O", 0.6945, 0.7382, 0.3821], ["B", 0.2692, 0.8323, 0.8704], ["O", 0.7951, 0.7029, 0.7268], ["Al", 0.8989, 0.065, 0.288], ["O", 0.4548, 0.133, 0.7311], ["O", 0.2929, 0.8153, 0.5181], ["O", 0.9533, 0.0125, 0.337], ["O", 0.7592, 0.7389, 0.6205], ["O", 0.9537, 0.2732, 0.7986], ["O", 0.8997, 0.6105, 0.4076], ["O", 0.158, 0.7664, 0.3613], ["O", 0.482, 0.5171, 0.7171], ["O", 0.1938, 0.366, 0.724], ["B", 0.855, 0.6335, 0.452], ["O", 0.988, 0.5758, 0.3175], ["O", 0.1414, 0.6675, 0.4556], ["B", 0.1902, 0.4225, 0.277], ["O", 0.3725, 0.1121, 0.5251], ["O", 0.0691, 0.5804, 0.2196], ["O", 0.0573, 0.5184, 0.7814], ["B", 0.3358, 0.2817, 0.4094], ["O", 0.3099, 0.6828, 0.2187], ["B", 0.2268, 0.7917, 0.475], ["B", 0.3809, 0.1405, 0.2696], ["Al", 0.2989, 0.7171, 0.6624], ["B", 0.3584, 0.4605, 0.8434], ["H", 0.5078, 0.5303, 0.2231], ["H", 0.6371, 0.1766, 0.2216], ["H", 0.047, 0.0636, 0.2304], ["H", 0.1556, 0.2568, 0.2413], ["H", 0.7724, 0.0179, 0.8724], ["H", 0.0597, 0.3805, 0.8792], ["H", 0.3163, 0.0143, 0.858], ["H", 0.083, 0.2282, 0.9097]]}, "structure_after_r2scan": {"lattice_angstrom": [[11.424, 0.0, 0.0], [-5.712, 9.894, 0.0], [0.0, 0.0, 27.394]], "sites_fractional": [["W", 0.084, 0.6212, 0.0596], ["Se", 0.7508, 0.2872, 0.9985], ["Se", 0.751, 0.2888, 0.1205], ["W", 0.2512, 0.9561, 0.0597], ["Se", 0.9183, 0.6222, 0.9983], ["Se", 0.9173, 0.621, 0.1204], ["W", 0.0851, 0.1217, 0.0601], ["Se", 0.751, 0.7882, 0.9986], ["Se", 0.7508, 0.7867, 0.121], ["W", 0.2509, 0.4542, 0.0594], ["Se", 0.9162, 0.1196, 0.0], ["Se", 0.9168, 0.1212, 0.1205], ["W", 0.417, 0.788, 0.0599], ["Se", 0.0844, 0.4546, 0.9984], ["Se", 0.0849, 0.4547, 0.1204], ["W", 0.4183, 0.2886, 0.0598], ["Se", 0.0847, 0.9555, 0.9987], ["Se", 0.0841, 0.9547, 0.121], ["W", 0.5849, 0.621, 0.0594], ["Se", 0.2512, 0.2878, 0.9986], ["Se", 0.2519, 0.2887, 0.121], ["W", 0.7494, 0.9528, 0.0602], ["Se", 0.4178, 0.6222, 0.9987], ["Se", 0.418, 0.6205, 0.1201], ["W", 0.5841, 0.1212, 0.0598], ["Se", 0.2506, 0.7891, 0.9991], ["Se", 0.2497, 0.789, 0.1202], ["W", 0.7512, 0.4549, 0.059], ["Se", 0.4182, 0.1219, 0.9987], ["Se", 0.418, 0.1223, 0.121], ["W", 0.9177, 0.7883, 0.0596], ["Se", 0.5842, 0.4545, 0.9981], ["Se", 0.5862, 0.4548, 0.1202], ["W", 0.9177, 0.2886, 0.0597], ["Se", 0.5837, 0.9542, 0.999], ["Se", 0.5831, 0.9539, 0.1213], ["Al", 0.8024, 0.2959, 0.2907], ["O", 0.025, 0.225, 0.8912], ["Al", 0.6188, 0.5593, 0.4985], ["Al", 0.4099, 0.9652, 0.613], ["Al", 0.1265, 0.5341, 0.4843], ["O", 0.8162, 0.1529, 0.396], ["O", 0.3695, 0.2365, 0.2435], ["O", 0.2417, 0.3409, 0.2615], ["B", 0.5998, 0.6831, 0.4056], ["B", 0.9813, 0.9281, 0.3545], ["O", 0.6745, 0.1642, 0.2546], ["B", 0.4518, 0.776, 0.2388], ["Al", 0.8788, 0.7925, 0.6683], ["O", 0.3863, 0.0365, 0.2574], ["O", 0.6615, 0.6929, 0.543], ["B", 0.3795, 0.7446, 0.766], ["O", 0.4936, 0.4114, 0.5221], ["O", 0.3952, 0.9023, 0.6733], ["B", 0.8423, 0.7891, 0.7691], ["Al", 0.1882, 0.6221, 0.835], ["O", 0.0103, 0.1846, 0.6798], ["O", 0.0166, 0.7743, 0.6564], ["O", 0.6087, 0.8155, 0.8566], ["O", 0.1453, 0.6771, 0.6844], ["O", 0.1736, 0.4378, 0.4494], ["O", 0.2829, 0.5253, 0.311], ["O", 0.2817, 0.3629, 0.3915], ["O", 0.6902, 0.4794, 0.764], ["B", 0.9828, 0.8999, 0.4886], ["O", 0.7508, 0.3759, 0.3356], ["B", 0.7949, 0.5658, 0.738], ["O", 0.9475, 0.4397, 0.4957], ["O", 0.8996, 0.8001, 0.3298], ["O", 0.8274, 0.9953, 0.8435], ["O", 0.3236, 0.7789, 0.5981], ["O", 0.144, 0.1068, 0.7204], ["O", 0.968, 0.85, 0.7846], ["O", 0.8976, 0.2181, 0.3147], ["O", 0.3437, 0.9609, 0.8819], ["B", 0.66, 0.7009, 0.5943], ["B", 0.5981, 0.9772, 0.4629], ["B", 0.6339, 0.8725, 0.2594], ["Al", 0.1263, 0.9804, 0.7666], ["B", 0.1624, 0.3646, 0.4101], ["O", 0.3203, 0.5692, 0.6445], ["O", 0.7604, 0.9466, 0.2695], ["O", 0.9771, 0.776, 0.4706], ["Al", 0.3651, 0.9606, 0.7308], ["O", 0.052, 0.3019, 0.3808], ["O", 0.1048, 0.0008, 0.5017], ["O", 0.7373, 0.7965, 0.7908], ["O", 0.5655, 0.0741, 0.4702], ["Al", 0.5298, 0.4572, 0.7668], ["O", 0.6229, 0.0713, 0.343], ["O", 0.6194, 0.9505, 0.415], ["B", 0.2796, 0.7283, 0.5516], ["B", 0.3945, 0.3683, 0.2545], ["O", 0.3084, 0.2011, 0.4386], ["O", 0.5209, 0.896, 0.2677], ["B", 0.4118, 0.5706, 0.6101], ["O", 0.7071, 0.3017, 0.5244], ["Al", 0.0956, 0.8048, 0.4119], ["O", 0.1091, 0.1106, 0.8058], ["O", 0.308, 0.0385, 0.6054], ["B", 0.7779, 0.7115, 0.3489], ["O", 0.3949, 0.2803, 0.7633], ["Al", 0.0005, 0.1512, 0.8343], ["O", 0.8941, 0.5486, 0.7212], ["B", 0.038, 0.3977, 0.8089], ["B", 0.1092, 0.7812, 0.6868], ["O", 0.0334, 0.4, 0.6862], ["O", 0.4609, 0.4235, 0.3027], ["O", 0.2318, 0.7495, 0.2859], ["O", 0.3713, 0.4672, 0.5791], ["Al", 0.6968, 0.8209, 0.4965], ["O", 0.0233, 0.1352, 0.2374], ["O", 0.9273, 0.9529, 0.6872], ["B", 0.4036, 0.3761, 0.5591], ["O", 0.4892, 0.6289, 0.3791], ["O", 0.2497, 0.9175, 0.4501], ["B", 0.681, 0.0575, 0.3831], ["Al", 0.2647, 0.0677, 0.4766], ["Al", 0.3896, 0.4893, 0.3449], ["O", 0.076, 0.451, 0.8572], ["O", 0.3495, 0.6602, 0.8062], ["B", 0.8264, 0.3711, 0.5095], ["Al", 0.8665, 0.5483, 0.3489], ["Al", 0.4403, 0.6964, 0.8657], ["O", 0.1679, 0.7636, 0.8387], ["O", 0.5544, 0.0633, 0.5818], ["O", 0.259, 0.3731, 0.8159], ["O", 0.4999, 0.5001, 0.824], ["O", 0.7612, 0.5634, 0.4749], ["B", 0.0286, 0.0796, 0.6944], ["B", 0.0789, 0.315, 0.6946], ["O", 0.5398, 0.6771, 0.615], ["O", 0.3561, 0.6779, 0.7218], ["O", 0.0977, 0.4282, 0.2544], ["Al", 0.5566, 0.133, 0.5271], ["B", 0.9226, 0.2222, 0.366], ["O", 0.4549, 0.4597, 0.2159], ["O", 0.8861, 0.4103, 0.2442], ["O", 0.493, 0.3724, 0.391], ["B", 0.0207, 0.4858, 0.241], ["O", 0.0548, 0.928, 0.3924], ["O", 0.8669, 0.9019, 0.4904], ["O", 0.5578, 0.749, 0.2345], ["O", 0.1768, 0.8784, 0.7221], ["Al", 0.525, 0.0551, 0.2917], ["B", 0.7194, 0.8602, 0.8295], ["O", 0.4128, 0.8723, 0.7708], ["O", 0.3175, 0.7381, 0.887], ["B", 0.342, 0.1353, 0.5723], ["Al", 0.0292, 0.5261, 0.7176], ["Al", 0.2245, 0.2562, 0.7682], ["B", 0.2135, 0.6945, 0.2415], ["O", 0.7243, 0.5748, 0.3376], ["O", 0.2108, 0.5973, 0.5398], ["Al", 0.5798, 0.3809, 0.3352], ["O", 0.5028, 0.2153, 0.3081], ["O", 0.3651, 0.5287, 0.8817], ["Al", 0.3485, 0.5228, 0.7054], ["O", 0.3017, 0.0473, 0.7833], ["O", 0.6119, 0.9064, 0.5001], ["B", 0.3984, 0.1622, 0.7578], ["O", 0.3377, 0.2514, 0.5808], ["B", 0.1396, 0.7111, 0.324], ["O", 0.5992, 0.6724, 0.457], ["O", 0.7266, 0.7542, 0.3853], ["B", 0.2764, 0.8289, 0.8696], ["O", 0.8071, 0.7003, 0.727], ["Al", 0.9164, 0.0792, 0.2874], ["O", 0.4721, 0.1383, 0.726], ["O", 0.3127, 0.8323, 0.5183], ["O", 0.9761, 0.0366, 0.3377], ["O", 0.7679, 0.731, 0.6205], ["O", 0.9787, 0.2678, 0.7976], ["O", 0.9199, 0.6292, 0.4078], ["O", 0.1808, 0.7904, 0.3628], ["O", 0.4911, 0.5232, 0.7174], ["O", 0.2039, 0.3632, 0.7202], ["B", 0.8753, 0.6509, 0.4524], ["O", 0.0157, 0.5949, 0.3198], ["O", 0.1587, 0.6876, 0.4559], ["B", 0.2077, 0.4389, 0.276], ["O", 0.3902, 0.1247, 0.5248], ["O", 0.09, 0.6136, 0.2207], ["O", 0.0788, 0.513, 0.7801], ["B", 0.3652, 0.3053, 0.409], ["O", 0.3306, 0.7129, 0.2183], ["B", 0.246, 0.8114, 0.4753], ["B", 0.4099, 0.1621, 0.2686], ["Al", 0.3123, 0.7234, 0.6616], ["B", 0.3737, 0.4612, 0.8411], ["H", 0.5016, 0.5535, 0.2257], ["H", 0.6671, 0.1897, 0.2216], ["H", 0.9912, 0.0813, 0.2083], ["H", 0.1628, 0.2569, 0.2461], ["H", 0.7904, 0.0213, 0.8707], ["H", 0.0766, 0.3821, 0.8801], ["H", 0.3193, 0.0128, 0.8605], ["H", 0.041, 0.1894, 0.9203]]}, "definitions": "The barrier for holes is the channel's valence edge less the insulator's, and that for electrons is the insulator's conduction edge less the channel's. By our own rule, the glass's valence edge passes over one filled level for every 20 anions, which in oxides usually puts it 0.2 to 0.7 eV under the highest, and with nitrogen can put it further. Its conduction edge passes over up to as many empty levels that are spread over fewer than ten atoms.", "run_times": ["r²SCAN and HSE06 on the channel in our DFT code, 2 runs (3 to 12 atoms): 24 to 45 s each on 16 vCPUs (AMD EPYC, Intel Xeon).", "melt, quench and vibrations of the glass with PET-MAD, 6 runs (125 atoms): 2,730 to 4,845 s each on 4 vCPUs (AMD EPYC).", "r²SCAN relaxation of the glass in our DFT code, 6 runs (125 atoms): 120 to 436 s each on 16 vCPUs (AMD EPYC, Intel Xeon).", "levels of the glass in our DFT code, once with HSE06 and twice with dielectric-dependent PBE0, 6 runs (125 atoms): 251 to 324 s each on 16 vCPUs (AMD EPYC, Intel Xeon).", "melt and quench of the film with PET-MAD, 16 runs (162 atoms): 988 to 3,281 s each on 4 vCPUs (AMD EPYC, Intel Xeon).", "relaxation of the sheet on the film with PET-MAD and D3, 16 runs (198 atoms): 589 to 755 s each on 4 vCPUs (AMD EPYC).", "r²SCAN+rVV10 relaxation of the stack in our DFT code, 16 runs (198 atoms): 75 to 157 s each on 16 vCPUs (AMD EPYC, Intel Xeon)."]}